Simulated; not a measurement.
{"formula": "TaS2", "space_group": "P-3m1", "property": "one free layer's structure and bands, and the energy to peel it off the crystal", "method": {"name": "r²SCAN+rVV10", "program": "dft", "known_error": "In our tests its exfoliation energies lay within the wide scatter of measurements for three crystals and 35% under the one measurement for a fourth, and of gapless layers only graphene has been compared, whose work function it put 0.3 eV too low."}, "notes": ["The layer's values leave out spin–orbit coupling.", "The shortest contact between the crystal's layers is S–S.", "The layer was relaxed with about 14 Å of vacuum between its images, keeping its symmetry, and wasn't tested for distortions or unstable vibrations. Its cell is converged to about 0.3% by its stress, with any steps made between relaxations in fixed cells.", "The space group and the ground state are the bulk crystal's, as are the sizes of the errors in the later notes, though their warnings about the method hold for the layer too."], "values": {"exfoliation_energy_meV_per_Å2": 22.9, "exfoliation_energy_meV_per_atom": 75, "layer_band_gap_eV": 0.0, "layer_states_at_fermi_level_per_eV_per_atom": 0.48, "layer_work_function_eV": 5.16, "layer_magnetic_order": "none", "layer_thickness_between_outermost_nuclei_Å": 3.04, "layer_strain_when_freed_percent": 0.0, "layer_spacing_in_the_crystal_Å": 5.95, "shortest_contact_between_layers_Å": 3.5}, "structure": {"free_layer": {"layer_group_in_its_standard_setting": "p-3m1", "cell": {"a": 3.365, "b": 3.365, "gamma": 120.0}, "columns": ["element", "x", "y", "height_Å"], "atoms": [["Ta", 0.0, 0.0, 0.0], ["S", 0.3333, 0.6667, -1.52], ["S", 0.6667, 0.3333, 1.52]], "relaxed_in": "r²SCAN+rVV10"}, "bulk_crystal": {"cell": {"a": 3.365, "c": 5.954}, "sites": [["Ta", "1a", 0, 0, 0], ["S", "2d", "1/3", "2/3", 0.2553]], "relaxed_in": "r²SCAN+rVV10", "starting_structure": "a calculated one from the Materials Project"}}, "ground_state": {"method": "r²SCAN+rVV10", "program": "dft", "energy_above_hull_meV_per_atom": 23, "magnetic_order": "none"}, "notes_on_the_results": {"notes": ["The remaining notes are on the crystal's structure and ground state.", "The crystal lies 23 meV per atom above another structure of this formula, a measured one (COD 9007815) in space group P6_3/mmc."]}, "run_times": {"this_property": ["r²SCAN+rVV10 single point, 7 runs (3 atoms): from 9 s to 18 s (both of those: 3,179 k-points) on 4 vCPUs (Intel Xeon), summing to 98 s.", "r²SCAN+rVV10 single point (3 atoms, 3,179 k-points): 6 s on 16 vCPUs (AMD EPYC).", "r²SCAN+rVV10 relaxation in a fixed cell, 2 runs (3 atoms, 289 k-points, cell with vacuum): 12 s (2 steps) and 29 s (4 steps) on 4 vCPUs (Intel Xeon).", "r²SCAN+rVV10 single point with band energies (3 atoms, 289 k-points, bands at 161 k-points, cell with vacuum): 13 s on 4 vCPUs (Intel Xeon).", "Together these used 12 vCPU-minutes."]}}